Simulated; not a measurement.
{"formula": "CdAlSbSe", "space_group": "R3m", "property": "refractive index and optical absorption", "method": {"name": "r²SCAN+rVV10 by independent particles, moved to HSE06's gap, without excitons, local fields, phonons or spin–orbit coupling", "program": "dft", "known_error": "In our tests on 54 crystals with direct gaps over 1.2 eV, it missed the refractive index measured below the gap by 3% on average, while Abbe numbers were about a quarter too high, and absorption near the edge was often only half the measured."}, "notes": ["If p, d or f levels of Sb form a band edge, spin–orbit coupling mixes them, which can shrink the spread between polarisations.", "The onsets share the error of HSE06's gap. In our tests on 150 semiconductors to which it gave 1 to 4 eV, HSE06 missed the measured gap by 0.3 eV on average, and was up to about 1 eV too narrow in ionic ones.", "The remaining notes are on the crystal's structure and ground state.", "Without spin–orbit coupling, a narrow gap in r²SCAN+rVV10 of a compound of Sb, Te, Hg or Tl can be too wide as well as too narrow.", "With spin–orbit coupling a gap in r²SCAN+rVV10 is usually too narrow, so it needn't be nearer the real one than the gap without."], "caution": "Some of these results are doubtful; see the notes after them.", "structure": {"cell": {"a": 4.331, "c": 21.154}, "sites": [["Cd", "3a", 0, 0, 0], ["Al", "3a", 0, 0, 0.4951], ["Sb", "3a", 0, 0, 0.8693], ["Se", "3a", 0, 0, 0.3805]], "relaxed_in": "r²SCAN+rVV10", "starting_structure": "a calculated one, made by putting other elements into a structure from the Materials Project or the Crystallography Open Database and relaxing it with the learned potential PET-OMat"}, "values": {"refractive_index_at_long_wavelengths": 2.8, "electronic_permittivity": 7.85, "refractive_index_at_589_nm": 3.13, "refractive_index_at_589_nm_by_polarisation": {"across c": 3.1, "along c": 3.2}, "birefringence_at_long_wavelengths": 0.011, "birefringence_at_589_nm": 0.101, "abbe_number": null, "onset_of_direct_absorption_at_1_per_μm_eV": 1.83, "onset_above_band_gap_eV": 0.56, "onset_of_direct_absorption_at_10_per_μm_eV": 3.0, "direct_absorption_at_589_nm_per_μm": 2.3, "efficiency_of_an_ideal_solar_cell_0.5_μm_thick_by_direct_absorption_percent": 22.5}, "ground_state": {"method": "r²SCAN+rVV10", "program": "dft", "energy_above_hull_meV_per_atom": 0, "magnetic_order": "none"}, "notes_on_the_results": {"notes": ["Every transition is moved up by 0.38 eV, which makes the least direct gap 1.27 eV, as in HSE06. That is also its band gap.", "The transition across r²SCAN+rVV10's least direct gap, at Γ, is allowed: its Kane energy 2|p|²/m is 1.9 eV, as a mean over polarisations (2.9 across c and 0.00 along c). That is summed over the 2 transitions within about 0.03 eV of the lowest.", "Direct absorption that is under 1 per μm, but can still matter in a thick piece, begins at the least direct gap of 1.27 eV.", "Some polarisation reaches 1 per μm at 1.83 eV, and at 1.97 eV all of them do, a spread of 0.14 eV. By axis, it is first reached at 1.97 eV across c and 1.83 eV along c.", "Up to 8 eV, the mean ε₂, smoothed, has a peak of 14 at 4.1 eV.", "Light of 589 nm lies above the direct gap, so the index there is the real part of a complex one, which we haven't tested and which can change fast with the wavelength. The mean index rises by 0.2341 from 656 to 486 nm, for an Abbe number of 9.1, which doesn't count, since the crystal absorbs at or near those wavelengths.", "Sunlight (AM1.5G) offers 36.8 mA/cm² above the band gap of 1.27 eV, of which a film 500 nm thick on a mirror, with no reflection at its front, absorbs 25.4. With only the radiative loss of a perfect absorber with that gap, a film's efficiency would be 22.5%.", "Spin–orbit coupling, which is left out, narrows the least direct gap by 0.21 eV, and may move the onsets by as much. The absorption at 589 nm could then be much stronger."]}, "run_times": {"this_property": ["HSE06 single point with band energies (4 atoms, 196 k-points, bands at 1 k-point): 21 s on 16 vCPUs (AMD EPYC).", "r²SCAN+rVV10 single point with independent-particle optics, 2 runs (4 atoms, 256 k-points): 8 s (1 k-point for the optics, 8 empty bands) and 2.2 min (21 empty bands) on 4 vCPUs (AMD EPYC).", "Together these used 15 vCPU-minutes."]}}